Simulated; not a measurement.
{"formula": "Nb3Te0.75Ga0.25", "space_group": "Pm-3n", "property": "random alloy", "of": {"alloy": "Nb3Te1-xGax", "x": 0.25}, "method": {"name": "r²SCAN on a special quasirandom cell of 64 atoms, at 0 K and without the entropy of mixing", "program": "The DFT code, and icet 4.0 for the arrangement", "known_error": "We have no test on such alloys, and in our tests on eight alloys of two metals, the mixing energy missed the measured or fitted one by 17 meV per atom on average, and by 48 in Cu–Au."}, "notes": ["Neither end member was found to have moments, and the cell was calculated without spin.", "The cell holds only 4 Ga atoms, so it is a rough stand-in for a random alloy.", "The distances are means over each shared site's 12 nearest atoms."], "values": {"mixing_energy_meV_per_atom": -33.6, "interaction_parameter_eV_per_shared_site": -0.716, "formation_energy_eV_per_atom": -0.266, "density_g_per_cm3": 9.03, "volume_Å3_per_atom": 18.01, "volume_above_vegards_law_percent": 0.0, "mean_nearest_neighbour_distances_Å": {"Nb–Te": 2.94, "Nb–Ga": 2.9}}, "structure": {"cell": {"a": 5.243}, "sites": [["Nb", "6c", 0.25, 0, 0.5], [{"Te": 0.75, "Ga": 0.25}, "2a", 0, 0, 0]], "relaxed_in": "r²SCAN", "starting_structure": "one between the relaxed Nb3Te and Nb3Ga, both begun in the structure of Nb3Te, which is a measured one from the Crystallography Open Database"}, "ground_state": {"method": "r²SCAN", "program": "dft", "energy_above_hull_meV_per_atom": 0}, "notes_on_the_results": {"notes": ["Among measured and predicted phases the hull is of Nb5Te4 (I4/m), Nb and Nb3Ga2 (P4/mbm), and lies 33 meV per atom below the end members in this structure, from which the mixing energy is taken. The alloy lies below that hull.", "The mixing energy takes the end members on their usual meshes, and would be −33.3 meV per atom with them on the cell's own k-points. In our tests on small cells of metals, the k-points left errors of up to 4 meV per atom in the mixing energy.", "The structure is the supercell's average, in Nb3Te's symmetry, and the atoms lie up to 0.05 Å from its sites. A learned potential took the relaxation's first steps, and DFT finished it.", "The formation energy is relative to bcc Nb, trigonal Te and α-Ga."]}, "run_times": {"this_property": ["The learned potential PET-MAD, first guess at the structure, which DFT may not use, 2 runs (8 atoms): 10 to 11 s each on 4 vCPUs (Intel Xeon).", "r²SCAN single point, 5 runs (8 atoms): from 5 s (686 k-points) to 8 s (256 k-points, spin-polarised, light settings) on 4 vCPUs (AMD EPYC), summing to 32 s.", "r²SCAN relaxation (8 atoms, 256 k-points, 4 steps): 5 s on 4 vCPUs (AMD EPYC).", "r²SCAN single point with band energies (8 atoms, 500 k-points, bands at 78 k-points): 9 s on 4 vCPUs (AMD EPYC).", "r²SCAN single point with density of states (8 atoms, 128 k-points, 1,024-point k-mesh for the density of states): 9 s on 4 vCPUs (AMD EPYC).", "r²SCAN+SOC single point with density of states (8 atoms, 128 k-points, 1,024-point k-mesh for the density of states): 8 s on 16 vCPUs (AMD EPYC).", "r²SCAN single point, 11 runs: from 6 s (8 atoms, 256 k-points, light settings) to 49 s (8 atoms, 768 k-points) on 4 vCPUs (AMD EPYC), summing to 3.2 min.", "r²SCAN single point, 3 runs: from 9 s (16 atoms, 128 k-points, spin-polarised, light settings) to 4.4 min (64 atoms, 96 k-points) on 16 vCPUs (AMD EPYC), summing to 4.7 min.", "r²SCAN relaxation (8 atoms, 7×7×7 k-mesh, 4 steps): 10 s on 4 vCPUs (AMD EPYC).", "r²SCAN relaxation (64 atoms, 45 k-points, 4 steps): 4.2 min on 16 vCPUs (AMD EPYC).", "r²SCAN single point with band energies, 2 runs (8 atoms, 500 k-points, bands at 78 k-points): 9 to 14 s each on 4 vCPUs (AMD EPYC).", "The learned potential PET-MAD, relaxations of the shaken end members, with the choice of their supercell (64 atoms): 32 s on 4 vCPUs (Intel Xeon).", "icet and the learned potential PET-MAD, search for a special quasirandom structure, and its relaxation to start DFT from (64 atoms): 23 s on 4 vCPUs (Intel Xeon).", "Together these used 2.8 vCPU-hours.", "Of these, the runs added for a random alloy's supercell (methods run: a learned potential, r²SCAN) used 2.8 vCPU-hours.", "A calculation may also rest on runs that weren't added for it.", "Its runs, timed or not, include those on its pure end members."]}}